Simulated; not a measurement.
{"series": "Core levels after adsorption of SO2 on the close-packed faces of bare metals", "what_changes": "the metal", "about": "These values are gathered from the members' own records, and the series may have further members that aren't given here. A pair of members is compared in the methods that have both. The methods disagree on it if two put it in opposite orders, each by more than any stated margin, and it's otherwise too close to tell if one is within that margin. Signs are counted likewise. A percentage is null where the mean size is within the margin. Agreement between methods doesn't show that they're right.", "quantities": [{"quantity": "S 2p3/2 binding energy from the Fermi level, in eV", "methods_and_checks": ["Plane-wave PAW DFT in VASP 6.6.1, as the difference of total energies with and without a core hole, corrected on a surface for the hole's periodic images. Each functional takes the same structure, which r²SCAN+rVV10 in our DFT code relaxed, mostly from a learned potential's proposal. Each element's binding energies are tied to one measured line, so the functionals' agreement on their size shows little, and it's their changes between members that test them. The runs have a frozen core, and on our test molecules r²SCAN's 2p shifts of Al, Si, P and S were on average 6 to 7% larger than all-electron PySCF's, by up to 0.6 eV, and some metals' were off by as large a share or more. A small shift whose initial- and final-state parts nearly cancel can be off by a larger one. A member with unlike atoms of an element gives the sort that its note names. Unless the quantity names an element, that atom can be of another element from one member to the next, as the one that binds comes first. Outside metals each face has its own zero, its vacuum level, so a change of binding energy between faces includes that of their potentials, and spectra wouldn't show it as it stands. Members can differ in their site and coverage, and their own records have the known errors."], "members": [{"member": "bare Cu(111)", "note": "2p3/2 of S in SO2, bonded to 2 O, and to Cu of the surface", "r²SCAN": 164.0, "RPBE": 164.0, "PBEsol": 164.04}, {"member": "bare Mo(110)", "note": "2p3/2 of S in SO2, bonded to 2 O, and to Mo of the surface", "r²SCAN": 164.25, "RPBE": 164.18, "PBEsol": 164.21}, {"member": "bare Ru(0001)", "note": "2p3/2 of S in SO2, bonded to 2 O, and to Ru of the surface", "r²SCAN": 164.27, "RPBE": 164.25, "PBEsol": 164.26}, {"member": "bare Rh(111)", "note": "2p3/2 of S in SO2, bonded to 2 O, and to 2 Rh of the surface", "r²SCAN": 164.99, "RPBE": 164.95, "PBEsol": 164.94}, {"member": "bare Ir(111)", "note": "2p3/2 of S in SO2, bonded to 2 O, and to 2 Ir of the surface", "r²SCAN": 165.16, "RPBE": 165.1, "PBEsol": 165.1}], "agreement": {"margin": 0.1, "all methods": {"on_each_member's_sign": {"agree": 5, "disagree": 0}, "on_each_pair's_order": {"agree": 9, "disagree": 0, "too_close_to_tell": 1}}, "RPBE against r²SCAN": {"on_each_member's_sign": {"agree": 5, "disagree": 0}, "on_each_pair's_order": {"agree": 9, "disagree": 0, "too_close_to_tell": 1}, "mean_difference": -0.038, "mean_absolute_difference_as_percent_of_the_mean_size": 0.0, "mean_absolute_difference_in_changes_between_members_as_percent_of_their_mean_size": 5.9}, "PBEsol against r²SCAN": {"on_each_member's_sign": {"agree": 5, "disagree": 0}, "on_each_pair's_order": {"agree": 9, "disagree": 0, "too_close_to_tell": 1}, "mean_difference": -0.024, "mean_absolute_difference_as_percent_of_the_mean_size": 0.0, "mean_absolute_difference_in_changes_between_members_as_percent_of_their_mean_size": 7.8}}}, {"quantity": "shift from free SO2's S bonded to 2 O, in eV", "methods_and_checks": ["Plane-wave PAW DFT in VASP 6.6.1, as the difference of total energies with and without a core hole, corrected on a surface for the hole's periodic images. Each functional takes the same structure, which r²SCAN+rVV10 in our DFT code relaxed, mostly from a learned potential's proposal. Each element's binding energies are tied to one measured line, so the functionals' agreement on their size shows little, and it's their changes between members that test them. The runs have a frozen core, and on our test molecules r²SCAN's 2p shifts of Al, Si, P and S were on average 6 to 7% larger than all-electron PySCF's, by up to 0.6 eV, and some metals' were off by as large a share or more. A small shift whose initial- and final-state parts nearly cancel can be off by a larger one. A member with unlike atoms of an element gives the sort that its note names. Unless the quantity names an element, that atom can be of another element from one member to the next, as the one that binds comes first. Outside metals each face has its own zero, its vacuum level, so a change of binding energy between faces includes that of their potentials, and spectra wouldn't show it as it stands. Members can differ in their site and coverage, and their own records have the known errors."], "members": [{"member": "bare Cu(111)", "note": "2p3/2 of S in SO2, bonded to 2 O, and to Cu of the surface; counted from free SO2's S bonded to 2 O", "r²SCAN": -5.9, "RPBE": -5.83, "PBEsol": -5.56}, {"member": "bare Mo(110)", "note": "2p3/2 of S in SO2, bonded to 2 O, and to Mo of the surface; counted from free SO2's S bonded to 2 O", "r²SCAN": -5.86, "RPBE": -5.82, "PBEsol": -5.58}, {"member": "bare Ru(0001)", "note": "2p3/2 of S in SO2, bonded to 2 O, and to Ru of the surface; counted from free SO2's S bonded to 2 O", "r²SCAN": -5.43, "RPBE": -5.32, "PBEsol": -5.09}, {"member": "bare Rh(111)", "note": "2p3/2 of S in SO2, bonded to 2 O, and to 2 Rh of the surface; counted from free SO2's S bonded to 2 O", "r²SCAN": -4.62, "RPBE": -4.53, "PBEsol": -4.3}, {"member": "bare Ir(111)", "note": "2p3/2 of S in SO2, bonded to 2 O, and to 2 Ir of the surface; counted from free SO2's S bonded to 2 O", "r²SCAN": -4.03, "RPBE": -3.98, "PBEsol": -3.79}], "agreement": {"margin": 0.1, "all methods": {"on_each_member's_sign": {"agree": 5, "disagree": 0}, "on_each_pair's_order": {"agree": 9, "disagree": 0, "too_close_to_tell": 1}}, "RPBE against r²SCAN": {"on_each_member's_sign": {"agree": 5, "disagree": 0}, "on_each_pair's_order": {"agree": 9, "disagree": 0, "too_close_to_tell": 1}, "mean_difference": 0.072, "mean_absolute_difference_as_percent_of_the_mean_size": 1.4, "mean_absolute_difference_in_changes_between_members_as_percent_of_their_mean_size": 3.6}, "PBEsol against r²SCAN": {"on_each_member's_sign": {"agree": 5, "disagree": 0}, "on_each_pair's_order": {"agree": 9, "disagree": 0, "too_close_to_tell": 1}, "mean_difference": 0.304, "mean_absolute_difference_as_percent_of_the_mean_size": 5.9, "mean_absolute_difference_in_changes_between_members_as_percent_of_their_mean_size": 5.2}}}, {"quantity": "O 1s binding energy from the Fermi level, in eV", "methods_and_checks": ["Plane-wave PAW DFT in VASP 6.6.1, as the difference of total energies with and without a core hole, corrected on a surface for the hole's periodic images. Each functional takes the same structure, which r²SCAN+rVV10 in our DFT code relaxed, mostly from a learned potential's proposal. Each element's binding energies are tied to one measured line, so the functionals' agreement on their size shows little, and it's their changes between members that test them. The runs have a frozen core, and on our test molecules r²SCAN's 2p shifts of Al, Si, P and S were on average 6 to 7% larger than all-electron PySCF's, by up to 0.6 eV, and some metals' were off by as large a share or more. A small shift whose initial- and final-state parts nearly cancel can be off by a larger one. A member with unlike atoms of an element gives the sort that its note names. Unless the quantity names an element, that atom can be of another element from one member to the next, as the one that binds comes first. Outside metals each face has its own zero, its vacuum level, so a change of binding energy between faces includes that of their potentials, and spectra wouldn't show it as it stands. Members can differ in their site and coverage, and their own records have the known errors."], "members": [{"member": "bare Cu(111)", "note": "1s of O in SO2, bonded to S, and to 2 Cu of the surface", "r²SCAN": 530.28, "RPBE": 530.32, "PBEsol": 530.5}, {"member": "bare Mo(110)", "note": "1s of O in SO2, bonded to S, and to 2 Mo of the surface", "r²SCAN": 530.99, "RPBE": 530.99, "PBEsol": 531.18}, {"member": "bare Ru(0001)", "note": "1s of O in SO2, bonded to S, and to Ru of the surface", "r²SCAN": 530.22, "RPBE": 530.27, "PBEsol": 530.42}, {"member": "bare Rh(111)", "note": "1s of O in SO2, bonded to S, and to Rh of the surface", "r²SCAN": 530.14, "RPBE": 530.18, "PBEsol": 530.32}, {"member": "bare Ir(111)", "note": "1s of O in SO2, bonded to S, and to Ir of the surface", "r²SCAN": 530.23, "RPBE": 530.29, "PBEsol": 530.44}], "agreement": {"margin": 0.1, "all methods": {"on_each_member's_sign": {"agree": 5, "disagree": 0}, "on_each_pair's_order": {"agree": 5, "disagree": 0, "too_close_to_tell": 5}}, "RPBE against r²SCAN": {"on_each_member's_sign": {"agree": 5, "disagree": 0}, "on_each_pair's_order": {"agree": 5, "disagree": 0, "too_close_to_tell": 5}, "mean_difference": 0.038, "mean_absolute_difference_as_percent_of_the_mean_size": 0.0, "mean_absolute_difference_in_changes_between_members_as_percent_of_their_mean_size": 7.4}, "PBEsol against r²SCAN": {"on_each_member's_sign": {"agree": 5, "disagree": 0}, "on_each_pair's_order": {"agree": 5, "disagree": 0, "too_close_to_tell": 5}, "mean_difference": 0.2, "mean_absolute_difference_as_percent_of_the_mean_size": 0.0, "mean_absolute_difference_in_changes_between_members_as_percent_of_their_mean_size": 5.7}}}, {"quantity": "shift from free SO2's O bonded to S, in eV", "methods_and_checks": ["Plane-wave PAW DFT in VASP 6.6.1, as the difference of total energies with and without a core hole, corrected on a surface for the hole's periodic images. Each functional takes the same structure, which r²SCAN+rVV10 in our DFT code relaxed, mostly from a learned potential's proposal. Each element's binding energies are tied to one measured line, so the functionals' agreement on their size shows little, and it's their changes between members that test them. The runs have a frozen core, and on our test molecules r²SCAN's 2p shifts of Al, Si, P and S were on average 6 to 7% larger than all-electron PySCF's, by up to 0.6 eV, and some metals' were off by as large a share or more. A small shift whose initial- and final-state parts nearly cancel can be off by a larger one. A member with unlike atoms of an element gives the sort that its note names. Unless the quantity names an element, that atom can be of another element from one member to the next, as the one that binds comes first. Outside metals each face has its own zero, its vacuum level, so a change of binding energy between faces includes that of their potentials, and spectra wouldn't show it as it stands. Members can differ in their site and coverage, and their own records have the known errors."], "members": [{"member": "bare Cu(111)", "note": "1s of O in SO2, bonded to S, and to 2 Cu of the surface; counted from free SO2's O bonded to S", "r²SCAN": -4.74, "RPBE": -4.81, "PBEsol": -4.51}, {"member": "bare Mo(110)", "note": "1s of O in SO2, bonded to S, and to 2 Mo of the surface; counted from free SO2's O bonded to S", "r²SCAN": -4.24, "RPBE": -4.3, "PBEsol": -4.02}, {"member": "bare Ru(0001)", "note": "1s of O in SO2, bonded to S, and to Ru of the surface; counted from free SO2's O bonded to S", "r²SCAN": -4.6, "RPBE": -4.6, "PBEsol": -4.34}, {"member": "bare Rh(111)", "note": "1s of O in SO2, bonded to S, and to Rh of the surface; counted from free SO2's O bonded to S", "r²SCAN": -4.6, "RPBE": -4.59, "PBEsol": -4.33}, {"member": "bare Ir(111)", "note": "1s of O in SO2, bonded to S, and to Ir of the surface; counted from free SO2's O bonded to S", "r²SCAN": -4.07, "RPBE": -4.1, "PBEsol": -3.85}], "agreement": {"margin": 0.1, "all methods": {"on_each_member's_sign": {"agree": 5, "disagree": 0}, "on_each_pair's_order": {"agree": 9, "disagree": 0, "too_close_to_tell": 1}}, "RPBE against r²SCAN": {"on_each_member's_sign": {"agree": 5, "disagree": 0}, "on_each_pair's_order": {"agree": 9, "disagree": 0, "too_close_to_tell": 1}, "mean_difference": -0.03, "mean_absolute_difference_as_percent_of_the_mean_size": 0.8, "mean_absolute_difference_in_changes_between_members_as_percent_of_their_mean_size": 12.9}, "PBEsol against r²SCAN": {"on_each_member's_sign": {"agree": 5, "disagree": 0}, "on_each_pair's_order": {"agree": 9, "disagree": 0, "too_close_to_tell": 1}, "mean_difference": 0.24, "mean_absolute_difference_as_percent_of_the_mean_size": 5.4, "mean_absolute_difference_in_changes_between_members_as_percent_of_their_mean_size": 8.2}}}, {"quantity": "shift from the substrate's own line, of a surface atom that the species has changed, in eV", "methods_and_checks": ["Plane-wave PAW DFT in VASP 6.6.1, as the difference of total energies with and without a core hole, corrected on a surface for the hole's periodic images. Each functional takes the same structure, which r²SCAN+rVV10 in our DFT code relaxed, mostly from a learned potential's proposal. Each element's binding energies are tied to one measured line, so the functionals' agreement on their size shows little, and it's their changes between members that test them. The runs have a frozen core, and on our test molecules r²SCAN's 2p shifts of Al, Si, P and S were on average 6 to 7% larger than all-electron PySCF's, by up to 0.6 eV, and some metals' were off by as large a share or more. A small shift whose initial- and final-state parts nearly cancel can be off by a larger one. A member with unlike atoms of an element gives the sort that its note names. Unless the quantity names an element, that atom can be of another element from one member to the next, as the one that binds comes first. Outside metals each face has its own zero, its vacuum level, so a change of binding energy between faces includes that of their potentials, and spectra wouldn't show it as it stands. Members can differ in their site and coverage, and their own records have the known errors."], "members": [{"member": "bare Cu(111)", "note": "2p3/2 of surface Cu bonded to 9 Cu, and to O of the species", "r²SCAN": -0.32, "RPBE": -0.32, "PBEsol": -0.3}, {"member": "bare Mo(110)", "note": "3d5/2 of surface Mo bonded to 10 Mo, and to O of the species", "r²SCAN": -0.01, "RPBE": -0.03, "PBEsol": -0.03}, {"member": "bare Ru(0001)", "note": "3d5/2 of surface Ru bonded to 9 Ru, and to O of the species", "r²SCAN": -0.14, "RPBE": -0.13, "PBEsol": -0.11}, {"member": "bare Rh(111)", "note": "3d5/2 of surface Rh bonded to 9 Rh, and to O of the species", "r²SCAN": -0.15, "RPBE": -0.17, "PBEsol": -0.17}, {"member": "bare Ir(111)", "note": "4f7/2 of surface Ir bonded to 9 Ir, and to O of the species", "r²SCAN": -0.16, "RPBE": -0.16, "PBEsol": -0.15}], "agreement": {"margin": 0.1, "all methods": {"on_each_member's_sign": {"agree": 4, "disagree": 0, "too_close_to_tell": 1}, "on_each_pair's_order": {"agree": 6, "disagree": 0, "too_close_to_tell": 4}}, "RPBE against r²SCAN": {"on_each_member's_sign": {"agree": 4, "disagree": 0, "too_close_to_tell": 1}, "on_each_pair's_order": {"agree": 6, "disagree": 0, "too_close_to_tell": 4}, "mean_difference": -0.006, "mean_absolute_difference_as_percent_of_the_mean_size": 6.4, "mean_absolute_difference_in_changes_between_members_as_percent_of_their_mean_size": 12.5}, "PBEsol against r²SCAN": {"on_each_member's_sign": {"agree": 4, "disagree": 0, "too_close_to_tell": 1}, "on_each_pair's_order": {"agree": 6, "disagree": 0, "too_close_to_tell": 4}, "mean_difference": 0.004, "mean_absolute_difference_as_percent_of_the_mean_size": 12.8, "mean_absolute_difference_in_changes_between_members_as_percent_of_their_mean_size": 21.9}}}]}